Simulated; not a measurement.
{"formula": "Pr2ZnPdO6", "space_group": "P2_1/c", "property": "band gap", "method": {"name": "HSE06, without phonons or spin–orbit coupling", "program": "our DFT code", "known_error": "We have no test on such crystals, and in our tests on nine compounds of Pd, Pt or Ir without moments, none an oxide, fluoride or chloride, HSE06 missed the measured gap by 0.3 eV on average, either way."}, "notes": ["If this gap lies between the filled and the empty d levels of Pd, excitations within that shell can absorb light far below it.", "Real 4f levels can lie within the gap, and absorb light below it.", "Coordinates of k are in the reciprocal axes of the conventional cell.", "The remaining notes are on the crystal's structure and ground state.", "Pr is calculated as trivalent, with its 4f electrons held in the core, so their moment and levels are left out. Its PAW file is pslibrary's, regenerated with an added f projector that was set by agreement with VASP.", "Pr's filled 4f level can really lie above the anions' bands, and narrow the gap greatly. Pr₂O₃'s measured optical gap is 3.9 eV (quoted by Boust et al., arXiv:2110.00400), while in our test HSE06 gave 5.3 with Pr's 4f shell frozen."], "structure": {"cell": {"a": 5.512, "b": 5.7, "c": 9.584, "beta": 125.06}, "sites": [["Pr", "4e", 0.2637, 0.0581, 0.7496], ["Zn", "2a", 0, 0, 0], ["Pd", "2d", 0.5, 0, 0.5], ["O", "4e", 0.1632, 0.0226, 0.2525], ["O", "4e", 0.2543, 0.702, 0.047], ["O", "4e", 0.349, 0.2097, 0.048]], "relaxed_in": "r²SCAN", "starting_structure": "a calculated one from the Alexandria database"}, "values": {"band_gap_eV": 2.96, "gap_type": "direct", "valence_top_at": "zone-boundary point k = (0.5, 0.5, −0.5)", "conduction_bottom_at": "zone-boundary point k = (0.5, 0.5, −0.5)", "least_direct_gap_eV": 2.96}, "ground_state": {"method": "r²SCAN", "program": "our DFT code", "energy_above_hull_meV_per_atom": 0, "band_gap_eV": 1.73, "magnetic_order_without_4f_moments": "none"}, "run_times": {"this_property": ["Our DFT code, HSE06 single point (20 atoms, 32 k-points): 52 s on 16 vCPUs (Intel Xeon)."]}}